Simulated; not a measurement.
{"material": "amorphous SiO₂/largely crystalline HfO₂ with an oxide layer of 50% Li and 50% U", "family": "dipole layers between amorphous silica and largely crystalline hafnia", "design": {"dopant": "Li", "codopant": "U", "share": 50}, "added_cations_1e14_per_cm2": {"Li": 3.63, "U": 3.63}, "method": "Learned potentials made this structure. NEP89 quenched the two films, and PET-MAD relaxed them, and then, with every mass set to 25 u, melted the middle of the stack at 5000 K, held it at 3200 K for 4.5 ps, cooled it to 1400 K in 9 ps and then to 100 K, and relaxed it. r²SCAN at 500 eV (PAW, Γ point, dipole correction) then relaxed it for up to 12 steps, towards 0.12 eV/Å. Atoms tagged 0 stayed where the potentials put them, and those tagged 2 moved as one body. The undoped stacks' and crystalline oxides' values were calculated beforehand in the DFT code, with the same PAW files. A threshold shift is the vacuum step of a blank, which is the same stack with a layer of HfO₂, less this stack's.", "check_against_measurements": "This method missed its check: for six elements, differences between mean shifts were 0.32 V off, where 0.25 was allowed and predicting no change gives 0.44. That supports a large change's direction, and not its size. The other quantities are unchecked. No measured shift was compared for Li. No measured shift was compared for U.", "limits": "There is no silicon channel, gate metal or fixed charge, and the layer was put at the interface by hand. The potentials have no explicit long-range electrostatics. PET-MAD's energies favour large dipoles more than r²SCAN's do, so it probably exaggerates differences between layers. The slab's free faces can set its gap. The melt's height is fixed by an assumed volume for each oxide, which the added thickness mostly repeats.", "note": "This is one small glass. Its step scatters from glass to glass by 0.6 to 1.2 V, depending on the layer, so only the mean of many is a prediction. A state's shares are as the DFT code divides it among the atoms, and another division would give other shares.", "zero_of_the_shifts": "The blank only adds HfO₂ to HfO₂, which should shift nothing, yet its vacuum step lies 0.26 ± 0.05 V from that of the stack with no layer, for an unknown cause. So the zero of these shifts is unsure by about that much, and those from the blank were mostly more negative than the measured ones.", "threshold_shift_of_all_cells_V": {"mean": -0.603, "standard_error": 0.077, "cells": 122, "mean_from_the_stack_with_no_layer": -0.338}, "r2SCAN": {"vacuum_step_hafnia_less_silica_eV": -0.909, "slab_gap_eV": 1.285, "highest_filled_state_shares": {"Si": 0.0, "O": 0.95, "Hf": 0.05, "Li": 0.0, "U": 0.0}, "lowest_empty_state_shares": {"Si": 0.0, "O": 0.09, "Hf": 0.0, "Li": 0.0, "U": 0.91}, "threshold_shift_V": -0.483, "largest_force_left_eV_per_angstrom": 0.427, "dopants": {"Li": {"effective_coordination_number": 3.49, "oxygen_bond_angstrom": 1.98, "share_of_its_oxygens_on_Si": 0.2, "share_of_its_oxygens_on_Hf": 0.67}, "U": {"effective_coordination_number": 4.2, "oxygen_bond_angstrom": 1.986, "share_of_its_oxygens_on_Si": 0.17, "share_of_its_oxygens_on_Hf": 0.56}}, "Si_O_Si_bridges": 45, "oxygens_on_one_Si": 6, "O_O_bonds": 0}, "structure_from_the_learned_potentials": {"cell_angstrom": [10.5, 10.5, 29.0], "elements": "Si O O O O O O O O O Si Si O Si O O O O O Si O O Si Si Si O O Si O O O O O Si Si Si Si O O O Si O Si O O Si O Si O O O O O O O Si Si O O Si O Si Si O O Si O O O O O Si Hf Hf O Hf Hf O O O Hf O Hf O O O O O O O O O O O Hf Hf O O O O O O O O O O O Hf O O O Hf O Hf Hf O Hf O O Hf O Hf Hf O O Hf O O Hf O O Hf Hf O Hf O O O Hf O Hf O O Hf O Li O Li O O O U U O O O O U O Li O O O Li O U", "tags": "0100100000001111101000011001101000111101010101101010101100100110000111101112121222122222222111221122211212211212121112121222111221112121111212211111111111111111111111", "positions_angstrom": [[1.001, 0.464, 6.29], [0.729, 9.493, 10.14], [0.733, 9.462, 5.663], [10.414, 1.648, 5.948], [2.63, 10.252, 11.923], [9.079, 9.995, 8.627], [3.467, 5.588, 7.502], [7.79, 6.24, 5.302], [2.524, 7.428, 5.676], [0.857, 7.606, 7.614], [3.625, 1.691, 6.753], [9.263, 5.832, 5.884], [4.538, 8.379, 12.433], [8.033, 7.691, 11.631], [2.026, 5.279, 17.326], [10.029, 4.016, 10.781], [9.316, 6.692, 11.521], [1.061, 4.887, 7.851], [8.347, 8.444, 13.044], [0.24, 6.236, 8.244], [2.949, 3.075, 7.24], [9.174, 3.035, 7.981], [0.988, 7.881, 6.012], [10.368, 5.55, 11.112], [4.102, 3.443, 10.639], [4.939, 6.402, 5.353], [7.831, 2.153, 5.924], [9.786, 8.796, 13.763], [0.458, 6.285, 9.813], [4.55, 7.909, 7.434], [4.809, 2.104, 10.015], [6.599, 3.22, 7.981], [0.977, 0.293, 7.895], [2.572, 4.368, 8.114], [9.539, 2.464, 11.025], [0.014, 0.084, 9.185], [1.403, 6.842, 13.094], [7.718, 8.821, 10.466], [10.41, 6.859, 5.292], [6.89, 6.536, 11.7], [3.802, 6.824, 6.469], [8.082, 2.418, 10.262], [9.294, 2.764, 6.358], [7.588, 4.868, 9.664], [5.089, 1.95, 6.086], [6.363, 5.656, 10.433], [2.928, 4.029, 9.657], [7.906, 3.385, 8.958], [0.128, 9.735, 12.716], [3.947, 0.714, 7.987], [5.052, 0.39, 12.753], [9.305, 6.053, 7.508], [10.422, 1.41, 10.139], [6.349, 5.993, 7.463], [9.624, 9.486, 15.164], [4.22, 9.849, 11.848], [7.565, 9.588, 8.957], [6.233, 4.165, 5.527], [0.224, 7.441, 14.03], [6.339, 5.727, 5.857], [6.504, 0.295, 8.732], [4.971, 0.675, 9.248], [1.291, 9.392, 11.642], [2.498, 0.951, 5.842], [7.126, 8.416, 7.938], [6.422, 2.822, 6.394], [9.533, 4.225, 5.632], [0.93, 5.442, 12.368], [5.633, 6.888, 9.655], [3.486, 3.141, 12.103], [4.617, 9.973, 10.273], [5.906, 7.376, 8.169], [7.127, 1.829, 17.307], [8.942, 2.291, 19.812], [0.148, 1.56, 20.105], [8.716, 7.113, 23.28], [5.201, 3.384, 19.494], [1.713, 8.367, 21.695], [7.981, 7.041, 19.25], [1.716, 0.392, 21.89], [3.465, 9.779, 22.179], [5.215, 8.367, 21.697], [8.157, 5.222, 18.432], [10.468, 5.963, 23.703], [3.465, 3.156, 23.65], [8.716, 5.64, 21.893], [10.465, 8.403, 23.652], [5.214, 3.117, 21.694], [6.961, 3.155, 23.649], [6.965, 8.406, 23.655], [3.467, 0.716, 23.704], [4.992, 8.548, 18.589], [3.51, 4.532, 20.008], [9.604, 2.2, 12.609], [3.466, 4.528, 22.179], [10.465, 9.778, 22.182], [8.524, 4.025, 14.695], [4.526, 6.201, 16.21], [10.466, 3.155, 23.648], [6.964, 0.716, 23.708], [1.716, 3.118, 21.694], [6.928, 9.638, 20.091], [10.224, 4.291, 20.022], [3.466, 5.965, 23.706], [6.412, 3.916, 17.733], [8.714, 8.367, 21.697], [5.217, 0.392, 21.889], [1.933, 1.04, 19.446], [1.285, 3.879, 14.975], [5.214, 5.642, 21.89], [9.816, 5.495, 17.384], [6.965, 9.778, 22.183], [6.243, 2.622, 15.548], [1.717, 7.112, 23.277], [5.196, 0.006, 19.313], [4.126, 3.399, 17.44], [4.568, 7.291, 14.055], [8.714, 0.391, 21.894], [2.761, 6.434, 13.857], [5.216, 1.863, 23.277], [6.956, 4.434, 20.082], [8.715, 1.864, 23.279], [5.215, 7.113, 23.279], [6.964, 5.966, 23.703], [3.975, 1.741, 19.482], [3.996, 7.875, 17.073], [8.73, 3.092, 18.039], [10.466, 0.716, 23.704], [1.716, 1.865, 23.277], [9.781, 8.571, 17.663], [1.167, 6.731, 19.236], [0.561, 7.014, 17.419], [6.964, 4.529, 22.179], [0.006, 9.454, 20.137], [10.466, 4.529, 22.178], [6.652, 1.802, 19.419], [0.499, 1.423, 15.336], [2.112, 8.13, 16.824], [8.758, 8.894, 19.469], [1.718, 5.643, 21.887], [1.574, 4.717, 19.31], [3.461, 8.406, 23.649], [8.714, 3.117, 21.695], [10.034, 10.472, 16.867], [3.247, 9.949, 20.006], [1.637, 8.447, 19.911], [1.708, 2.913, 18.274], [6.059, 7.69, 19.966], [1.718, 7.849, 11.884], [5.605, 0.479, 17.396], [8.57, 1.318, 15.955], [2.613, 3.504, 16.35], [6.092, 4.796, 15.764], [7.292, 5.993, 16.696], [3.582, 1.574, 15.006], [5.215, 4.606, 10.811], [6.241, 3.028, 12.865], [4.86, 2.259, 13.72], [1.295, 0.28, 17.764], [2.499, 4.387, 13.223], [4.567, 8.769, 15.394], [6.052, 5.986, 14.127], [4.148, 4.071, 14.76], [4.526, 0.11, 15.906], [8.667, 0.394, 18.372], [9.741, 2.67, 14.751]]}, "structure_after_r2SCAN": {"cell_angstrom": [10.5, 10.5, 29.0], "elements": "Si O O O O O O O O O Si Si O Si O O O O O Si O O Si Si Si O O Si O O O O O Si Si Si Si O O O Si O Si O O Si O Si O O O O O O O Si Si O O Si O Si Si O O Si O O O O O Si Hf Hf O Hf Hf O O O Hf O Hf O O O O O O O O O O O Hf Hf O O O O O O O O O O O Hf O O O Hf O Hf Hf O Hf O O Hf O Hf Hf O O Hf O O Hf O O Hf Hf O Hf O O O Hf O Hf O O Hf O Li O Li O O O U U O O O O U O Li O O O Li O U", "tags": "0100100000001111101000011001101000111101010101101010101100100110000111101112121222122222222111221122211212211212121112121222111221112121111212211111111111111111111111", "positions_angstrom": [[1.001, 0.464, 6.29], [0.706, 9.471, 10.138], [0.733, 9.462, 5.663], [10.414, 1.648, 5.948], [2.586, 10.219, 11.918], [9.079, 9.995, 8.627], [3.467, 5.588, 7.502], [7.79, 6.24, 5.302], [2.524, 7.428, 5.676], [0.857, 7.606, 7.614], [3.625, 1.691, 6.753], [9.263, 5.832, 5.884], [4.464, 8.331, 12.453], [7.972, 7.674, 11.604], [2.146, 5.603, 17.08], [10.01, 4.011, 10.743], [9.265, 6.692, 11.489], [1.061, 4.887, 7.851], [8.251, 8.439, 13.012], [0.24, 6.236, 8.244], [2.949, 3.075, 7.24], [9.174, 3.035, 7.981], [0.988, 7.881, 6.012], [10.32, 5.551, 11.094], [4.072, 3.424, 10.628], [4.939, 6.402, 5.353], [7.831, 2.153, 5.924], [9.671, 8.818, 13.728], [0.445, 6.29, 9.815], [4.55, 7.909, 7.434], [4.794, 2.093, 10.017], [6.599, 3.22, 7.981], [0.977, 0.293, 7.895], [2.572, 4.368, 8.114], [9.532, 2.456, 10.965], [0.016, 0.069, 9.177], [1.282, 6.836, 13.141], [7.687, 8.816, 10.453], [10.41, 6.859, 5.292], [6.843, 6.513, 11.69], [3.802, 6.824, 6.469], [8.068, 2.394, 10.239], [9.294, 2.764, 6.358], [7.572, 4.858, 9.671], [5.089, 1.95, 6.086], [6.326, 5.633, 10.423], [2.908, 4.024, 9.65], [7.906, 3.385, 8.958], [0.053, 9.729, 12.701], [3.947, 0.714, 7.987], [4.971, 0.34, 12.817], [9.305, 6.053, 7.508], [10.435, 1.408, 10.11], [6.349, 5.993, 7.463], [9.425, 9.553, 15.099], [4.18, 9.811, 11.863], [7.565, 9.588, 8.957], [6.233, 4.165, 5.527], [0.07, 7.438, 14.057], [6.339, 5.727, 5.857], [6.504, 0.295, 8.732], [4.965, 0.663, 9.256], [1.238, 9.375, 11.651], [2.498, 0.951, 5.842], [7.126, 8.416, 7.938], [6.422, 2.822, 6.394], [9.533, 4.225, 5.632], [0.836, 5.444, 12.385], [5.612, 6.874, 9.644], [3.382, 3.131, 12.064], [4.616, 9.969, 10.297], [5.906, 7.376, 8.169], [6.719, 1.81, 17.234], [8.303, 1.88, 19.837], [-0.327, 1.792, 19.995], [8.19, 7.196, 23.12], [4.719, 3.487, 19.381], [1.187, 8.451, 21.536], [7.663, 6.992, 19.097], [1.19, 0.476, 21.73], [2.939, 9.863, 22.019], [4.689, 8.451, 21.538], [8.132, 5.113, 18.603], [9.942, 6.047, 23.543], [2.939, 3.24, 23.49], [8.19, 5.724, 21.734], [9.939, 8.486, 23.492], [4.688, 3.2, 21.534], [6.435, 3.239, 23.49], [6.439, 8.489, 23.495], [2.941, 0.8, 23.544], [4.275, 8.527, 18.436], [3.02, 4.636, 19.823], [9.556, 2.178, 12.55], [2.94, 4.612, 22.019], [9.939, 9.861, 22.022], [8.379, 4.0, 14.532], [4.633, 6.173, 16.203], [9.94, 3.238, 23.488], [6.438, 0.799, 23.549], [1.19, 3.201, 21.534], [6.382, 9.637, 19.905], [9.791, 4.776, 19.906], [2.94, 6.049, 23.546], [6.153, 3.934, 17.556], [8.188, 8.451, 21.538], [4.691, 0.475, 21.73], [1.49, 1.238, 19.419], [1.022, 3.96, 14.902], [4.688, 5.726, 21.731], [9.982, 5.374, 17.511], [6.439, 9.862, 22.024], [6.058, 2.571, 15.442], [1.191, 7.196, 23.118], [4.641, 0.027, 19.139], [3.876, 3.37, 17.358], [4.458, 7.252, 14.088], [8.188, 0.475, 21.735], [2.632, 6.424, 13.918], [4.69, 1.947, 23.118], [6.43, 4.551, 19.928], [8.189, 1.947, 23.119], [4.689, 7.197, 23.12], [6.438, 6.05, 23.544], [3.482, 1.826, 19.368], [3.362, 7.515, 17.046], [8.289, 3.008, 18.253], [9.94, 0.799, 23.544], [1.19, 1.948, 23.117], [9.348, 8.618, 17.545], [1.06, 7.08, 18.821], [0.157, 7.213, 17.072], [6.438, 4.612, 22.019], [-0.56, 9.592, 19.984], [9.94, 4.612, 22.018], [6.08, 1.806, 19.304], [0.319, 1.411, 15.208], [1.661, 8.271, 16.424], [8.235, 8.862, 19.344], [1.192, 5.726, 21.727], [1.08, 5.032, 19.018], [2.935, 8.49, 23.489], [8.188, 3.201, 21.535], [9.691, 10.528, 16.834], [2.693, 10.059, 19.876], [1.179, 8.695, 19.738], [1.325, 3.18, 18.01], [5.368, 7.722, 19.847], [1.625, 7.833, 11.936], [5.185, 0.476, 17.26], [8.417, 1.507, 16.01], [2.421, 3.62, 16.238], [6.134, 4.819, 15.704], [7.572, 5.768, 16.617], [3.314, 1.61, 14.971], [5.178, 4.59, 10.803], [6.038, 2.959, 12.828], [4.659, 2.237, 13.724], [0.882, 0.43, 17.748], [2.42, 4.413, 13.147], [4.136, 8.576, 15.455], [6.032, 5.963, 14.094], [3.931, 4.099, 14.707], [3.98, -0.086, 15.866], [8.147, 0.345, 18.265], [9.605, 2.663, 14.646]]}, "run_times": ["melt and quench of 2 cells with the learned potential PET-MAD, 64 runs (166 atoms): 2,204 to 5,526 s each on 4 vCPUs (AMD EPYC, Intel Xeon).", "r²SCAN relaxation, 127 runs (166 atoms): 460 to 5,782 s each on 16 vCPUs (AMD EPYC, Intel Xeon).", "HSE06 single point, 4 runs (166 atoms): 668 to 1,312 s each on 16 vCPUs (AMD EPYC, Intel Xeon)."]}